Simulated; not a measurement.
{"formula": "MgCrPt6", "space_group": "P4/mmm", "property": "relaxed structure and formation energy", "method": {"name": "r²SCAN", "program": "our DFT code", "known_error": "On magnetic metals in our tests, it missed measured formation enthalpies by 0.08 eV per atom and volumes by 2% on average. Its competing phases and elements may have used any of our builds. Put on one zero, their energies agreed within 0.13 meV per atom in nine of ten, but about one magnetic run in fifty ended in another state."}, "notes": ["A learned potential took the relaxation's first steps, and DFT finished it. No distortion of lower symmetry was looked for, except any that an order of spins or orbitals brings, so the crystal may be unstable against one.", "The values with spin–orbit coupling rest on a further run, with no atom moved and the spins started along c. All the others leave it out. In our tests on six compounds, our DFT code and VASP differed by 0.01 eV per atom on average in the coupling's effect on the formation energy.", "The hull is built from a list of measured and predicted phases of these elements, in the same method. Most of those were relaxed by a learned potential and then loosely by DFT, which in a few left the potential's cell as it was.", "In our tests the cohesive energies of 22 transition metals missed by 0.4 eV per atom on average, and a compound carries its elements' errors in proportion.", "The states at the Fermi level are averaged over about 0.1 eV.", "A label such as Pt1 counts that element's sites, in the structure's order.", "The formation energy is relative to hcp Mg, antiferromagnetic bcc Cr and fcc Pt.", "Our list of phases has no other structure of this formula, so none was compared.", "r²SCAN puts the magnetic metals Cr, Fe and Co too low in energy beside many of their compounds, so one that has been made can seem unstable, most of all where that element is among its competing phases. In our tests, the formation energies of CoSb, Co₂P, Zr₂Co, HfCo₂, FeGe, FeSi and Cr₃Si lay about 0.1 to 0.2 eV per atom above measured ones, but those of Pt's alloys with Cr or Fe (CrPt₃, FePt, FePt₃ and Fe₃Pt) lay about as far below.", "r²SCAN can give a metal moments that are too large, or that the real one lacks, and can choose the wrong order."], "structure": {"cell": {"a": 3.908, "c": 7.845}, "sites": [["Mg", "1a", 0, 0, 0], ["Cr", "1b", 0, 0, 0.5], ["Pt", "1c", 0.5, 0.5, 0], ["Pt", "1d", 0.5, 0.5, 0.5], ["Pt", "4i", 0, 0.5, 0.254]], "relaxed_in": "r²SCAN", "before_relaxation": {"source": "a calculated one from the Open Quantum Materials Database", "space_group": "P4/mmm", "cell": {"a": 3.921, "c": 7.863}, "sites": [["Mg", "1a", 0, 0, 0], ["Cr", "1b", 0, 0, 0.5], ["Pt", "1c", 0.5, 0.5, 0], ["Pt", "1d", 0.5, 0.5, 0.5], ["Pt", "4i", 0, 0.5, 0.2564]]}}, "values": {"formation_energy_eV_per_atom": -0.484, "energy_above_hull_meV_per_atom": 0, "cohesive_energy_eV_per_atom": 5.39, "band_gap_eV": 0.0, "states_at_fermi_level_per_eV_per_atom": 1.15, "unenhanced_sommerfeld_coefficient_mJ_per_K2_per_mol_of_atoms": 2.72, "density_g_per_cm3": 17.28, "volume_Å3_per_atom": 14.98, "magnetic_order": "antiferromagnetic", "kind_of_order_is_decided_in_this_method": true, "net_moment_μB_per_formula_unit": 0.0, "formation_energy_with_spin_orbit_eV_per_atom": -0.463, "band_gap_with_spin_orbit_eV": 0.0, "states_at_fermi_level_with_spin_orbit_per_eV_per_atom": 1.14, "dimensions_of_bonding": 3, "is_polar": false, "nearest_neighbours_Å": {"Cr–Pt": 2.75, "Pt–Pt": 2.75, "Mg–Pt": 2.76}, "neighbours": {"Mg": "12 Pt (4 at 2.76 and 8 at 2.79 Å) [cuboctahedron]", "Cr": "12 Pt (8 at 2.75 and 4 at 2.76 Å) [cuboctahedron]", "Pt1": "4 Mg at 2.76 Å and 8 Pt at 2.79 Å [cuboctahedron]", "Pt2": "8 Pt at 2.75 Å and 4 Cr at 2.76 Å [cuboctahedron]", "Pt3": "2 Cr at 2.75 Å, 8 Pt (2 at 2.75, 4 at 2.76 and 2 at 2.79 Å) and 2 Mg at 2.79 Å [cuboctahedron]"}, "shortest_distances_of_other_pairs_Å": {"Mg–Mg": 3.91, "Cr–Cr": 3.91, "Mg–Cr": 3.92}, "lowest_mixture_of_other_formulas": [{"formula": "Mg2CrPt9", "space_group": "P4/mmm", "share_of_atoms": 0.5, "formation_energy_eV_per_atom": -0.533, "structure_is_from": "Alexandria"}, {"formula": "MgCr2Pt9", "space_group": "P4/mmm", "share_of_atoms": 0.5, "formation_energy_eV_per_atom": -0.436, "structure_is_from": "Alexandria"}], "energy_above_that_mixture_meV_per_atom": 0}, "notes_on_the_results": {"notes": ["The relaxed crystal is itself among the listed phases, one from OQMD."]}, "run_times": {"relaxation_and_ground_state": ["The learned potential PET-OMat, first guess at the structure, which DFT may not use (8 atoms): 9 s on 4 vCPUs (AMD EPYC).", "Our DFT code, r²SCAN single point, 10 runs: from 8 s (8 atoms, 64 k-points, spin-polarised) to 41 s (16 atoms, 196 k-points, spin-polarised, light settings) on 4 vCPUs (AMD EPYC), summing to 3.8 min.", "Our DFT code, r²SCAN single point, 3 runs (16 atoms, spin-polarised): from 14 s (192 k-points, light settings) to 31 s (392 k-points) on 16 vCPUs (AMD EPYC), summing to 60 s.", "Our DFT code, r²SCAN relaxation, 3 runs (spin-polarised): from 13 s (8 atoms, 294 k-points, 5 steps) to 27 s (16 atoms, 196 k-points, 4 steps) on 16 vCPUs (AMD EPYC), summing to 56 s.", "Our DFT code, r²SCAN single point with band energies (16 atoms, 392 k-points, bands at 111 k-points, spin-polarised): 39 s on 16 vCPUs (AMD EPYC).", "Our DFT code, r²SCAN single point with density of states (16 atoms, 98 k-points, 784-point k-mesh for the density of states, spin-polarised): 29 s on 16 vCPUs (AMD EPYC).", "Our DFT code, r²SCAN+SOC single point with density of states (16 atoms, 98 k-points, 784-point k-mesh for the density of states): 78 s on 16 vCPUs (AMD EPYC).", "Together these used 86 vCPU-minutes."]}}